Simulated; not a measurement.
{"formula": "TlPrP2Se6", "space_group": "P2_1/c", "property": "electric field gradients and quadrupole couplings", "method": {"name": "r²SCAN+rVV10", "program": "our DFT code", "known_error": "In our tests on 74 crystals, 83 quadrupole couplings of various elements lay typically 10% from the measured ones, and within 25% four times in five, though small ones can be far off."}, "notes": ["The gradients are for atoms at rest. Vzz is the tensor's principal value of largest size. A site's number counts its element's sites in the structure's order.", "Spin–orbit coupling is left out, which can move the gradients at and beside Tl. In our tests it moved some heavy elements' by next to nothing, and Bi's in Bi₂Se₃ by over half.", "We haven't compared a gradient at Tl with measurement, so the known error doesn't cover it.", "The remaining notes are on the crystal's structure and ground state.", "Pr is calculated as trivalent, with its 4f electrons held in the core, so their moment and levels are left out. Its PAW file is pslibrary's, regenerated with an added f projector that was set by agreement with VASP.", "The gap in r²SCAN+rVV10 is usually too narrow, but the 4f levels that are left out, above all Pr's and Tb's, can really lie inside a wide gap, and make the real one narrower still.", "The ground state's values with spin–orbit coupling are our DFT code's without it, plus the changes that VASP finds in r²SCAN, since our DFT code can't add it with our PAW files that hold 4f electrons in the core."], "caution": "Some of these results are doubtful; see the notes after them.", "values": {"sites": {"Tl": {"Vzz_1e21_V_per_m2": 6.4, "asymmetry": 0.4}, "Pr": {"Vzz_1e21_V_per_m2": null}, "P1": {"Vzz_1e21_V_per_m2": -0.68, "asymmetry": 0.84, "Vzz_axis": "towards a neighbouring Se"}, "P2": {"Vzz_1e21_V_per_m2": -0.97, "asymmetry": 0.1, "Vzz_axis": "at 50° to its shortest bond (to Se)"}, "Se1": {"Vzz_1e21_V_per_m2": 41.3, "asymmetry": 0.21}, "Se2": {"Vzz_1e21_V_per_m2": 44.9, "asymmetry": 0.19}, "Se3": {"Vzz_1e21_V_per_m2": 44.8, "asymmetry": 0.14}, "Se4": {"Vzz_1e21_V_per_m2": 40.5, "asymmetry": 0.21}, "Se5": {"Vzz_1e21_V_per_m2": 43.7, "asymmetry": 0.25}, "Se6": {"Vzz_1e21_V_per_m2": 44.4, "asymmetry": 0.3}}}, "structure": {"cell": {"a": 12.333, "b": 7.716, "c": 11.877, "beta": 109.76}, "sites": [["Tl", "4e", 0.1275, 0.0904, 0.3751], ["Pr", "4e", 0.3488, 0.6033, 0.594], ["P", "4e", 0.2059, 0.6193, 0.2667], ["P", "4e", 0.3216, 0.0976, 0.7545], ["Se", "4e", 0.1045, 0.5173, 0.3687], ["Se", "4e", 0.1249, 0.7124, 0.0834], ["Se", "4e", 0.2094, 0.2097, 0.1381], ["Se", "4e", 0.3268, 0.6835, 0.8669], ["Se", "4e", 0.4078, 0.1941, 0.9373], ["Se", "4e", 0.4479, 0.5259, 0.1851]], "relaxed_in": "r²SCAN+rVV10", "starting_structure": "a calculated one from the Materials Project"}, "ground_state": {"method": "r²SCAN+rVV10", "program": "our DFT code", "energy_above_hull_meV_per_atom": 0, "magnetic_order_without_4f_moments": "none"}, "notes_on_the_results": {"notes": ["In 10²¹ V/m², Vzz comes out as +3.79 (asymmetry 0.19) at Pr. That isn't given as a value, since the 4f electrons are frozen as a round shell, which leaves out their own gradient.", "By Löwdin's projections, P1's p orbital along the axis of Vzz holds 1.02 electrons, and the two across it 1.01 each on average; P2's p orbital along the axis of Vzz holds 1.04 electrons, and the two across it 0.99 each on average. These counts move charge from anions to cations, so they compare only between sites with like neighbours, and to about 0.03 electron. In our tests an imbalance of under 0.2 electron followed the gradient poorly.", "Where the asymmetry is near 1, Vzz's sign and axis say little.", "The remaining notes are on the crystal's structure and ground state.", "Learned potentials relaxed some other structures of this formula and put them higher, and DFT didn't calculate them, so one may still be lower."]}, "run_times": {"this_property": ["Our DFT code, r²SCAN+rVV10 single point with electric field gradients (40 atoms, 36 k-points): 44 s on 16 vCPUs (AMD EPYC).", "Our DFT code, r²SCAN+rVV10 single point (40 atoms, 36 k-points): 62 s on 16 vCPUs (AMD EPYC).", "Together these used 28 vCPU-minutes."]}}